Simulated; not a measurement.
{"molecule": "YCp2H", "what": "How bis(cyclopentadienyl)hydridoyttrium ionises, takes up an electron and breaks into ions, in the gas", "formula": "C10H11Y", "ligands": {"Cp": "cyclopentadienyl"}, "about": "Each species is calculated as one molecule in vacuum, in its lowest form found. Molecules are chosen to fill series, and some have never been made.", "series": ["The ions of MCp2H, in the gas", "The ions of YHX2, in the gas", "The ions of YCp2X, in the gas", "The ions of YCp₃₋ₙHₙ, in the gas", "Ions by the loss of Cp from MCp2H, in the gas", "Ions by the loss of X from YHX2, in the gas", "Ions by the loss of Cp from YCp2X, in the gas", "Ions by the loss of H from MCp2H, in the gas", "Ions by the loss of H from YHX2, in the gas", "Ions by the loss of X from YCp2X, in the gas"], "method": {"program": "PySCF 2.15.1, with density fitting. Our own code converges most of its orbitals, by direct minimisation, moves the atoms, and does some of its sums in a faster order.", "structures": "Relaxed in ωB97X-D3(BJ) and def2-TZVP (def2-SVP on C and H past 12 atoms), with core potentials beyond Kr, and with diffuse s and p functions for an anion. Differences of its forces gave the harmonic vibrations. Hirshfeld's charges and spins rest on spherical, spin-restricted Hartree–Fock atoms in their ground configurations, with fractional fillings.", "search": "A neutral's shapes, conformers and spins were searched with the learned potential OrbMol-v2, and then with DFT. Each ion was relaxed in its likely spins, first in def2-SVP, from the neutral's structure, from forms that the potential proposed and, with up to 8 atoms, from stretched and bent ones. It's the lowest form that any start reached, even if its bonds changed. Other isomers weren't searched for, and may lie lower.", "energies": "Differences of single points on those structures, with all electrons and scalar relativity (X2C), in x2c-TZVPPall with diffuse s, p and d functions (on H, x2c-TZVPall with a diffuse s). Each electronic state is the lowest found in ωB97X-D3(BJ), and the other methods start from it. Open shells are unrestricted, and so is a singlet where that was found to lower it. The main method is ωB97M-V, whose VV10 term is added after convergence, and B2GP-PLYP is a double hybrid. Each species has the spin that is lowest in ωB97M-V, unless all three other functionals put another lower. PBE0, and r²SCAN more so, tend to spread a hole or an extra electron too widely, which makes such ions too stable. An anion counts only if it holds its electron, in ωB97M-V and at its own structure, since the energy of one that doesn't depends on the basis.", "shared_terms": "Every method's value includes the same spin–orbit shift, from two-component X2C with Boettger's screening, in a split-valence basis, with 30% exact and 70% non-collinear Slater exchange, whose spin part is scaled where a transition metal's spin would otherwise change. In tests that scaling itself lowered a state by up to 0.14 eV (2% of an ionisation energy), and which states had it isn't recorded. The shift can also miss much of a degenerate level's lowering, which matters most in small radicals of heavy metals. Adiabatic values and thresholds are for 0 K, with the same unscaled zero-point energies. Vertical ones have none. An affinity is positive where the anion lies below the neutral.", "neutrals_whose_search_was_refined_in_PBE0-D3(BJ)_in_dft": ["YCp2H", "Cp", "YCp2"]}, "checks_against_measurements": ["On 24 measured vertical ionisation energies of transition metals' compounds (d⁰ and d¹⁰ halides and oxides, metallocenes and two carbonyls), ωB97M-V is off by a mean of 0.22 eV (2.3%), which passes the limit of 5% that was set beforehand, as do its trends. It had no case like this one, so this counts as unchecked.", "On 23 measured adiabatic ionisation energies of transition metals' compounds (small oxides, carbonyls, Cp compounds and three monofluorides), ωB97M-V is off by a mean of 0.22 eV (2.9%), which passes the limit of 5% that was set beforehand, as do its trends. It had no case like this one, so this counts as unchecked.", "On 36 measured adiabatic electron affinities of transition metals' compounds (mostly oxides and carbonyls, with only two halides), ωB97M-V is off by a mean of 0.20 eV (9.8%), which passes the limit of 12% that was set beforehand, as do its trends. It had no case like this one, so this counts as unchecked.", "On 14 measured vertical detachment energies (two thirds of them of metal halides' closed-shell anions), ωB97M-V is off by a mean of 0.13 eV (2.7%), but that is too few to judge. It gave no value for 1 more. Its mean signed error is -2.0%, and its largest is 0.22 eV. Its differences between related molecules are 17% off, and 5 of the 5 that are clearly not zero have the right sign. The other methods' mean errors are PBE0-D3(BJ) 11.1% on 14, r²SCAN-D4 15.0% on 14, B2GP-PLYP-D3(BJ) 5.4% on 14, CCSD(T) 1.2% on 14.", "On 16 measured thresholds of dissociative ionisation (of halomethanes, three hydrides and three carbonyls), ωB97M-V is off by a mean of 0.25 eV (2.1%), which passes the limit of 3% that was set beforehand, as do its trends. It had no case like this one, so this counts as unchecked.", "Vertical affinities and the other thresholds have no check of their own."], "check_of_the_search": "120 of these molecules, of up to 25 atoms, were drawn at random and calculated again from other starts, with twice the search. Of 63 main-group ones, 59 kept their ionisation energies and adiabatic affinity within 0.05 eV (about 0.5% of an ionisation energy), and in 1 a value changed by over 0.2 eV or only one search found the ion. Of 57 with a transition metal, 54 kept their ionisation energies and adiabatic affinity within 0.05 eV (about 0.5% of an ionisation energy), and in none a value changed by over 0.2 eV or only one search found the ion.", "check_in_a_second_code": "Psi4 1.11 repeated ωB97M-V's single points for 56 small molecules drawn at random, from its own first guess and with no search for the electronic state. Of 99 adiabatic ionisation energies and affinities, 88 agree within 0.02 eV (about 0.2% of an ionisation energy, or 1% of an affinity), and 9 differ by over 0.1 eV. In 8 of those Psi4's total energies are the higher, as they would be if it stopped in a higher state. The median difference is 0.3 meV. ", "doubts": ["Some of these results are doubtful; see the notes after them."], "ionisation": {"vertical_ionisation_energy": {"eV": {"ωB97M-V": 8.48, "PBE0-D3(BJ)": 8.13, "r²SCAN-D4": 7.97, "B2GP-PLYP-D3(BJ)": 8.23}, "agreement": "They agree on its sign, and span 0.51 eV (6% of ωB97M-V's).", "of_which_eV": {"spin–orbit": 0.0}}, "adiabatic_ionisation_energy": {"the_ion_is": "rearranged", "eV": {"ωB97M-V": 7.07, "PBE0-D3(BJ)": 6.78, "r²SCAN-D4": 6.8, "B2GP-PLYP-D3(BJ)": 7.04}, "agreement": "They agree on its sign, and span 0.29 eV (4% of ωB97M-V's).", "of_which_eV": {"zero-point": 0.13, "spin–orbit": 0.0}}, "the_ion's_relaxation_from_the_neutral's_structure_in_ωB97M-V_eV": -1.55, "the_orbital_that_is_emptied_in_ωB97M-V": {"percent_on": {"H 1s": 68, "Y 4d": 14, "Y 5s": 10, "C 2p": 4}, "rms_radius_Å": 1.4, "without_that_electron_it_is_a": "doublet"}, "notes": ["YCp2H⁺ has 1 new C–H contact at a bonding distance (1.13 Å).", "A spectrum is unlikely to show the adiabatic value, since that form is so unlike the neutral, and a barrier may lie between them.", "In the search's def2-SVP, the lowest form with the neutral's bonds is a doublet 1.0 eV higher, which may not be a minimum."]}, "attachment": {"adiabatic_electron_affinity": {"eV": {"ωB97M-V": 0.15, "PBE0-D3(BJ)": 0.34, "r²SCAN-D4": 0.44, "B2GP-PLYP-D3(BJ)": 0.25}, "agreement": "They agree on its sign, and span 0.29 eV (193% of ωB97M-V's).", "of_which_eV": {"zero-point": 0.04, "spin–orbit": 0.0}}, "anion's_vertical_detachment_energy": {"eV": {"ωB97M-V": 0.26, "PBE0-D3(BJ)": 0.43, "r²SCAN-D4": 0.51, "B2GP-PLYP-D3(BJ)": 0.36}, "agreement": "They agree on its sign, and span 0.25 eV (96% of ωB97M-V's).", "of_which_eV": {"spin–orbit": 0.0}}, "the_extra_electron's_orbital_in_the_relaxed_anion_in_ωB97M-V": {"percent_on": {"Y 4d": 40, "Y 5s": 25, "C 2p": 10, "beyond the free atoms' filled and partly filled shells": 24}, "rms_radius_Å": 2.9, "without_that_electron_it_is_a": "singlet"}, "notes": ["At the neutral's structure, YCp2H⁻ isn't bound in these calculations, so no vertical affinity is given."]}, "breaking": {"a_threshold_is": "The least energy that an electron has to bring, for two parts at rest in their lowest forms. An ion can appear later than that, since no barrier or rate of breaking is calculated, and attachment happens only at the molecule's resonances, which aren't calculated either. A negative threshold means that the step gives out energy. To break a bond into neutrals or an ion pair, an electron usually has to excite the molecule first, which can take several eV more than the energy given. Only the breaks that are listed were calculated, and another, such as one within a ligand or the loss of H2 or HX, may need less.", "breaks": [{"parts": [{"species": "YCpH", "name": "(cyclopentadienyl)hydridoyttrium", "spins": {"YCpH": "doublet", "YCpH⁺": "singlet", "YCpH⁻": "singlet"}, "in_ωB97M-V_eV": {"adiabatic ionisation energy": 5.33, "adiabatic electron affinity": 0.63}}, {"species": "Cp", "name": "cyclopentadienyl radical", "spins": {"Cp": "doublet", "Cp⁺": "triplet", "Cp⁻": "singlet"}, "in_ωB97M-V_eV": {"adiabatic ionisation energy": 8.32, "adiabatic electron affinity": 1.78}}], "thresholds": [{"bond dissociation energy at 0 K": "YCp2H → YCpH + Cp", "eV": {"ωB97M-V": 4.7, "PBE0-D3(BJ)": 4.5, "r²SCAN-D4": 4.43, "B2GP-PLYP-D3(BJ)": 4.78}, "agreement": "They agree on its sign, and span 0.35 eV (7% of ωB97M-V's).", "of_which_eV": {"zero-point": -0.18, "spin–orbit": 0.0}}, {"dissociative ionisation": "e⁻ + YCp2H → YCpH⁺ + Cp + 2 e⁻", "eV": {"ωB97M-V": 10.04, "PBE0-D3(BJ)": 9.88, "r²SCAN-D4": 9.84, "B2GP-PLYP-D3(BJ)": 10.18}, "agreement": "They agree on its sign, and span 0.34 eV (3% of ωB97M-V's).", "of_which_eV": {"zero-point": -0.14, "spin–orbit": 0.0}, "dissociation_energy_of_YCp2H⁺_into_these_in_ωB97M-V_eV": 2.97}, {"dissociative ionisation": "e⁻ + YCp2H → YCpH + Cp⁺ + 2 e⁻", "eV": {"ωB97M-V": 13.02, "PBE0-D3(BJ)": 12.75, "r²SCAN-D4": 12.63, "B2GP-PLYP-D3(BJ)": 12.96}, "agreement": "They agree on its sign, and span 0.39 eV (3% of ωB97M-V's).", "of_which_eV": {"zero-point": -0.1, "spin–orbit": 0.0}, "dissociation_energy_of_YCp2H⁺_into_these_in_ωB97M-V_eV": 5.95}, {"dissociative attachment": "e⁻ + YCp2H → YCpH⁻ + Cp", "eV": {"ωB97M-V": 4.07, "PBE0-D3(BJ)": 3.94, "r²SCAN-D4": 3.75, "B2GP-PLYP-D3(BJ)": 4.12}, "agreement": "They agree on its sign, and span 0.37 eV (9% of ωB97M-V's).", "of_which_eV": {"zero-point": -0.2, "spin–orbit": -0.01}, "dissociation_energy_of_YCp2H⁻_into_these_in_ωB97M-V_eV": 4.22}, {"dissociative attachment": "e⁻ + YCp2H → YCpH + Cp⁻", "eV": {"ωB97M-V": 2.92, "PBE0-D3(BJ)": 2.77, "r²SCAN-D4": 2.74, "B2GP-PLYP-D3(BJ)": 2.94}, "agreement": "They agree on its sign, and span 0.20 eV (7% of ωB97M-V's).", "of_which_eV": {"zero-point": -0.18, "spin–orbit": 0.0}, "dissociation_energy_of_YCp2H⁻_into_these_in_ωB97M-V_eV": 3.07}, {"ion pair": "e⁻ + YCp2H → YCpH⁺ + Cp⁻ + e⁻", "eV": {"ωB97M-V": 8.25, "PBE0-D3(BJ)": 8.15, "r²SCAN-D4": 8.15, "B2GP-PLYP-D3(BJ)": 8.34}, "agreement": "They agree on its sign, and span 0.19 eV (2% of ωB97M-V's).", "of_which_eV": {"zero-point": -0.14, "spin–orbit": 0.0}}]}, {"parts": [{"species": "YCp2", "name": "bis(cyclopentadienyl)yttrium", "spins": {"YCp2": "doublet", "YCp2⁺": "singlet", "YCp2⁻": "singlet"}, "in_ωB97M-V_eV": {"adiabatic ionisation energy": 4.67, "adiabatic electron affinity": 0.31}}, {"species": "H", "name": "hydrogen atom", "spins": {"H": "doublet", "H⁺": "singlet", "H⁻": "singlet"}, "in_ωB97M-V_eV": {"adiabatic ionisation energy": 13.45, "adiabatic electron affinity": 0.76}}], "thresholds": [{"bond dissociation energy at 0 K": "YCp2H → YCp2 + H", "eV": {"ωB97M-V": 3.28, "PBE0-D3(BJ)": 3.04, "r²SCAN-D4": 3.08, "B2GP-PLYP-D3(BJ)": 3.13}, "agreement": "They agree on its sign, and span 0.24 eV (7% of ωB97M-V's).", "of_which_eV": {"zero-point": -0.13, "spin–orbit": 0.0}}, {"dissociative ionisation": "e⁻ + YCp2H → YCp2⁺ + H + 2 e⁻", "eV": {"ωB97M-V": 7.95, "PBE0-D3(BJ)": 7.76, "r²SCAN-D4": 7.87, "B2GP-PLYP-D3(BJ)": 7.85}, "agreement": "They agree on its sign, and span 0.19 eV (2% of ωB97M-V's).", "of_which_eV": {"zero-point": -0.11, "spin–orbit": 0.0}, "dissociation_energy_of_YCp2H⁺_into_these_in_ωB97M-V_eV": 0.89}, {"dissociative ionisation": "e⁻ + YCp2H → YCp2 + H⁺ + 2 e⁻", "eV": {"ωB97M-V": 16.73, "PBE0-D3(BJ)": 16.68, "r²SCAN-D4": 16.69, "B2GP-PLYP-D3(BJ)": 16.71}, "agreement": "They agree on its sign, and span 0.05 eV (0% of ωB97M-V's).", "of_which_eV": {"zero-point": -0.13, "spin–orbit": 0.0}, "dissociation_energy_of_YCp2H⁺_into_these_in_ωB97M-V_eV": 9.66}, {"dissociative attachment": "e⁻ + YCp2H → YCp2⁻ + H", "eV": {"ωB97M-V": 2.97, "PBE0-D3(BJ)": 2.66, "r²SCAN-D4": 2.61, "B2GP-PLYP-D3(BJ)": 2.81}, "agreement": "They agree on its sign, and span 0.36 eV (12% of ωB97M-V's).", "of_which_eV": {"zero-point": -0.19, "spin–orbit": -0.01}, "dissociation_energy_of_YCp2H⁻_into_these_in_ωB97M-V_eV": 3.12}, {"dissociative attachment": "e⁻ + YCp2H → YCp2 + H⁻", "eV": {"ωB97M-V": 2.52, "PBE0-D3(BJ)": 2.46, "r²SCAN-D4": 2.4, "B2GP-PLYP-D3(BJ)": 2.62}, "agreement": "They agree on its sign, and span 0.22 eV (9% of ωB97M-V's).", "of_which_eV": {"zero-point": -0.13, "spin–orbit": 0.0}, "dissociation_energy_of_YCp2H⁻_into_these_in_ωB97M-V_eV": 2.67}, {"ion pair": "e⁻ + YCp2H → YCp2⁺ + H⁻ + e⁻", "eV": {"ωB97M-V": 7.19, "PBE0-D3(BJ)": 7.18, "r²SCAN-D4": 7.19, "B2GP-PLYP-D3(BJ)": 7.34}, "agreement": "They agree on its sign, and span 0.16 eV (2% of ωB97M-V's).", "of_which_eV": {"zero-point": -0.11, "spin–orbit": 0.0}}]}], "notes": ["In ωB97M-V the lowest dissociative ionisation here is e⁻ + YCp2H → YCp2⁺ + H + 2 e⁻, at 7.95 eV. It's the lowest in the other methods too.", "In ωB97M-V the lowest dissociative attachment here is e⁻ + YCp2H → YCp2 + H⁻, at 2.52 eV. It's the lowest in the other methods too."]}, "structures": [{"species": "YCp2H", "spin": "singlet", "in_ωB97X-D3(BJ)": {"parts": [{"part": "Y", "count": 1, "Hirshfeld_charge_e": 0.54}, {"part": "Cp", "count": 2, "distances_Å": {"Y–C": [2.605, 2.606, 2.607, 2.611, 2.614]}, "Hirshfeld_charge_e": -0.13}, {"part": "H", "count": 1, "distances_Å": {"Y–H": 2.012}, "Hirshfeld_charge_e": -0.28}], "angles_degrees": {"Cp–Y–Cp": [136], "Cp–Y–H": [112]}, "zero_point_energy_eV": 4.724, "atoms_Å": "Y 0.000 0.000 0.000; C 2.247 -0.088 1.334; C 1.244 -0.572 2.216; C 0.375 0.505 2.530; C 0.833 1.653 1.835; C 1.990 1.284 1.098; H 3.065 -0.667 0.907; H 1.171 -1.589 2.607; H -0.488 0.462 3.196; H 0.390 2.649 1.883; H 2.587 1.943 0.464; C -2.406 0.943 0.335; C -2.503 -0.452 0.570; C -2.264 -1.120 -0.661; C -2.019 -0.142 -1.655; C -2.102 1.134 -1.038; H -2.553 1.729 1.077; H -2.745 -0.926 1.523; H -2.274 -2.200 -0.820; H -1.800 -0.337 -2.704; H -1.980 2.097 -1.539; H 1.074 -0.740 -1.532"}}, {"species": "YCp2H⁺", "spin": "doublet", "⟨S²⟩_in_ωB97M-V": 0.76, "starts_relaxed": {"by the learned potential": 18, "by DFT": 2}, "in_ωB97X-D3(BJ)": {"parts": [{"part": "Y", "count": 1, "Hirshfeld_charge_e": 0.77, "Hirshfeld_spin": 0.29}, {"part": "Cp", "count": 1, "distances_Å": {"Y–C": [2.533, 2.539, 2.547, 2.554, 2.563]}, "Hirshfeld_charge_e": 0.03, "Hirshfeld_spin": 0.03}, {"part": "Cp", "count": 1, "distances_Å": {"Y–C": [2.453, 2.505, 2.554, 2.586, 2.614]}, "Hirshfeld_charge_e": 0.12, "Hirshfeld_spin": 0.64}, {"part": "H", "count": 1, "distances_Å": {"Y–H": 2.47}, "Hirshfeld_charge_e": 0.07, "Hirshfeld_spin": 0.03}], "angles_degrees": {"Cp–Y–Cp": [142], "Cp–Y–H": [56, 127]}, "zero_point_energy_eV": 4.853, "atoms_Å": "Y 0.000 0.000 0.000; C 2.216 -0.424 1.164; C 1.905 -1.610 0.445; C 1.971 -1.307 -0.944; C 2.323 0.062 -1.080; C 2.471 0.609 0.223; H 2.284 -0.333 2.249; H 1.707 -2.591 0.879; H 1.826 -2.016 -1.763; H 2.496 0.589 -2.021; H 2.776 1.631 0.459; C -2.420 0.498 0.416; C -2.283 -0.759 1.024; C -1.351 -0.677 2.099; C -0.872 0.640 2.202; C -1.643 1.518 1.233; H -3.154 0.761 -0.349; H -2.808 -1.668 0.722; H -1.059 -1.510 2.741; H -0.237 1.028 3.000; H -2.291 2.263 1.733; H -0.972 2.187 0.610"}}, {"species": "YCp2H⁻", "spin": "doublet", "⟨S²⟩_in_ωB97M-V": 0.75, "starts_relaxed": {"by the learned potential": 26, "by DFT": 3}, "in_ωB97X-D3(BJ)": {"parts": [{"part": "Y", "count": 1, "Hirshfeld_charge_e": 0.15, "Hirshfeld_spin": 0.72}, {"part": "Cp", "count": 1, "distances_Å": {"Y–C": [2.634, 2.637, 2.659, 2.661, 2.667]}, "Hirshfeld_charge_e": -0.43, "Hirshfeld_spin": 0.14}, {"part": "Cp", "count": 1, "distances_Å": {"Y–C": [2.62, 2.642, 2.657, 2.67, 2.674]}, "Hirshfeld_charge_e": -0.43, "Hirshfeld_spin": 0.14}, {"part": "H", "count": 1, "distances_Å": {"Y–H": 2.046}, "Hirshfeld_charge_e": -0.28, "Hirshfeld_spin": 0.01}], "angles_degrees": {"Cp–Y–Cp": [129], "Cp–Y–H": [106]}, "zero_point_energy_eV": 4.686, "atoms_Å": "Y 0.000 0.000 0.000; C 2.449 -0.814 0.649; C 1.621 -1.967 0.660; C 0.712 -1.845 1.744; C 0.973 -0.616 2.396; C 2.040 0.023 1.718; H 3.247 -0.603 -0.063; H 1.677 -2.801 -0.042; H -0.062 -2.565 2.017; H 0.419 -0.205 3.242; H 2.444 1.009 1.952; C -2.251 -1.341 0.003; C -2.600 -0.078 -0.543; C -1.972 0.041 -1.805; C -1.251 -1.156 -2.056; C -1.428 -2.013 -0.943; H -2.572 -1.733 0.970; H -3.200 0.688 -0.052; H -2.010 0.911 -2.462; H -0.653 -1.367 -2.943; H -0.996 -3.008 -0.824; H -0.656 1.661 0.999"}}], "notes_on_the_results": {"doubts": ["In ωB97M-V, YCp2⁻ is a mixture of spins (⟨S²⟩ is 0.22, against 0.00 for a pure singlet), and no energy is corrected for that."]}, "run_times": ["ωB97X-D3(BJ) relaxations of a neutral species, with its vibrations, and its single points in four functionals and with spin–orbit coupling, and its ions at that structure, its Hartree–Fock orbitals and its dipole in small fields, in PySCF, 2 runs (21 to 22 atoms): 1,016 to 1,751 s each on 16 vCPUs (AMD EPYC, Intel Xeon).", "search over the ions' shapes, conformers and spins, with the learned potential OrbMol-v2, 4 runs (10 to 22 atoms): 28 to 200 s each on 4 vCPUs (AMD EPYC).", "ωB97X-D3(BJ) relaxations of a cation, with its vibrations, and its single points in four functionals and with spin–orbit coupling, in PySCF, 2 runs (21 to 22 atoms): 705 to 1,300 s each on 16 vCPUs (AMD EPYC).", "ωB97X-D3(BJ) relaxations of an anion, with its vibrations, and its single points in four functionals and with spin–orbit coupling, in PySCF, 2 runs (21 to 22 atoms): 1,369 to 2,711 s each on 16 vCPUs (AMD EPYC, Intel Xeon).", "search over shapes, conformers and spins, with the learned potential OrbMol-v2 (12 atoms): 25 s on 4 vCPUs (AMD EPYC).", "ωB97X-D3(BJ) relaxations of a neutral species, with its vibrations, and its single points in four functionals and with spin–orbit coupling, and its ions at that structure, its Hartree–Fock orbitals and its dipole in small fields, in PySCF (12 atoms): 1,574 s on 8 vCPUs (Intel Xeon).", "ωB97X-D3(BJ) relaxations of a cation, with its vibrations, and its single points in four functionals and with spin–orbit coupling, in PySCF (12 atoms): 604 s on 8 vCPUs (AMD EPYC).", "ωB97X-D3(BJ) relaxations of an anion, with its vibrations, and its single points in four functionals and with spin–orbit coupling, in PySCF (12 atoms): 1,763 s on 8 vCPUs (AMD EPYC).", "ωB97X-D3(BJ) relaxations of a neutral species, with its vibrations, and its single points in four functionals and with spin–orbit coupling, and its ions at that structure, its Hartree–Fock orbitals and its dipole in small fields, in PySCF, 2 runs (1 to 10 atoms): 6 to 519 s each on 4 vCPUs (AMD EPYC).", "ωB97X-D3(BJ) relaxations of a cation, with its vibrations, and its single points in four functionals and with spin–orbit coupling, in PySCF, 2 runs (1 to 10 atoms): 4 to 537 s each on 4 vCPUs (AMD EPYC).", "ωB97X-D3(BJ) relaxations of an anion, with its vibrations, and its single points in four functionals and with spin–orbit coupling, in PySCF, 2 runs (1 to 10 atoms): 4 to 441 s each on 4 vCPUs (AMD EPYC)."]}